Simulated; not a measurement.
{"subject": "Segregation of Ar to the coincidence interface of Cu(111) with N-terminated TiN(111)", "series": ["Guests at the coincidence interface of Cu(111) with N-terminated TiN(111), in which the guest changes", "Ar at the interfaces of Cu (fcc), in which the other material or the faces that meet changes"], "method": "Plane-wave PAW r²SCAN, at a cutoff of 510 eV, with no spin–orbit coupling, zero-point energy or entropy. The periodic cell has 147 sites and one guest for every 0.66 nm² of the interface, 8.8 Å from its images. Its size is fixed, and its second interface, whose atoms are held, is 14.0 Å away across the Cu. The learned potential PET-MAD proposed forms at the interface from 49 starts. r²SCAN relaxed 5 of those forms, mostly the likeliest to be lowest. The perfect crystal, in a cell of 108 sites, was searched likewise. The starts had the guest both on sites and in holes, and an atom that it replaces goes to the perfect crystal. A guest beside a vacancy wasn't tried, and a large one may lie lower there. Nor was it tried on the sites of the TiN or inside that, where it may lie lower. Relaxations ran to 0.015 eV/Å, looser than the program's default, on 6 k-points with a Gaussian smearing of 0.25 eV. Each energy is a single point on 36 k-points, at a smearing of 0.15 eV, with a search for lower electronic states, extrapolated to no smearing. In those the program solves a few k-points and interpolates to the rest, which isn't its default, and the search's trials take a coarser mesh. The other cells' meshes are about as dense. The other methods are such single points on r²SCAN's lowest structures, scaled to their own volume of Cu: PBEsol (480 eV, lengths × 0.9964) and RPBE (480 eV, lengths × 1.0269). Neighbours are an element's atoms up to 1.25 times as far as its nearest. A segregation energy is a form's energy less that of the guest's lowest form in the perfect crystal, so a negative one means that the interface binds it. Whether the guest would dissolve or precipitate isn't tested.", "known_errors": "In our tests on 6 cases at interfaces, twice the area moved the lowest segregation energy by 0.04 eV on average (8% of the mean size, and at most 0.11 eV), and the change in the work of separation by 0.07 eV on average (8% of the mean size, and at most 0.18 eV). Harder searches on other potentials found a form over 0.05 eV lower, in the bulk or at the interface, in none of 20 random cases, and on the faces in 4 of 20. None of those tests had a compound wire or SiO2. ", "lab_check": "Too few measurements could be compared to pass or fail our segregation energies at interfaces. Against the only one, a loosely measured enthalpy at Al's interface with Al₂O₃, r²SCAN bound the guest too weakly, by 57% of the measured size.", "clean_interface": {"method": "r²SCAN", "surface_cells_of_wire_and_partner": [4, 3], "angle_between_their_shortest_lattice_vectors_deg": 30.0, "wire_strain_percent": 0, "partner_principal_strains_percent": [-2.4, -2.4], "wire_thickness_A": 14.0, "partner_thickness_A": 8.9, "wire_atoms_in_a_full_layer": 12, "wire_atoms_added_at_the_interface": 0, "wires_outer_layers": [{"atoms": 12, "spacing_from_the_partners_first_layer_A": 1.69}], "pairs_across_the_interface": {"Cu-N": {"shortest_A": 1.9, "within_2.44_A": {"pairs_per_nm2": 31.6, "mean_A": 2.13}}, "Cu-Ti": {"shortest_A": 2.81, "within_3.5_A": {"pairs_per_nm2": 27.1, "mean_A": 3.06}}}, "work_of_separation_J_m2": 2.07, "work_of_parting_one_layer_within_the_wire_J_m2": 3.47, "found_by": "learned potentials' searches over translations and the number of the wire's atoms, with the lowest forms relaxed in r²SCAN. The orientation and termination were chosen, and the interface was kept sharp."}, "in_the_perfect_crystal": [{"form": "in place of Cu", "r²SCAN": {"site_without_the_guest": {"neighbours": "12 Cu at a mean 2.53 Å", "Voronoi_volume_A3": 11.4}, "guest_to_neighbours_A": {"Cu": [2.67, 2.67, 2.67, 2.67, 2.67, 2.67, 2.67, 2.67, 2.67, 2.67, 2.67, 2.67]}, "guest_Voronoi_volume_A3": 13.4, "largest_move_of_the_host_A": 0.14, "guest_Bader_charge_e": -0.15}}], "at_the_interface": [{"form": "in place of Cu, 0.8 Å from the plane", "such_places_per_nm2": 13.55, "r²SCAN": {"site_without_the_guest": {"neighbours": "2 N at a mean 2.17 Å, 9 Cu at a mean 2.53 Å and 3 Ti at a mean 3.28 Å", "Voronoi_volume_A3": 10.9}, "guest_off_that_site_A": 0.47, "guest_to_neighbours_A": {"Cu": [2.48, 2.53, 2.53, 2.6, 2.62, 2.65, 2.65, 2.67, 2.73], "N": [2.57, 2.57, 2.96], "Ti": [3.24, 3.58, 3.58]}, "guest_Voronoi_volume_A3": 12.8, "largest_move_of_the_host_A": 0.38, "guest_Bader_charge_e": -0.11, "segregation_energy_eV": -0.76}}, {"form": "in place of Cu, 1.0 Å from the plane (the tightest site)", "such_places_per_nm2": 4.52, "r²SCAN": {"site_without_the_guest": {"neighbours": "1 N at a mean 1.90 Å and 9 Cu at a mean 2.50 Å", "Voronoi_volume_A3": 10.6}, "guest_to_neighbours_A": {"N": [2.32], "Cu": [2.5, 2.5, 2.51, 2.66, 2.66, 2.67, 2.68, 2.68, 2.69]}, "guest_Voronoi_volume_A3": 12.9, "largest_move_of_the_host_A": 0.23, "guest_Bader_charge_e": -0.11, "segregation_energy_eV": -0.34}}, {"form": "in place of Cu, 2.9 Å from the plane", "such_places_per_nm2": 13.55, "r²SCAN": {"site_without_the_guest": {"neighbours": "12 Cu at a mean 2.52 Å", "Voronoi_volume_A3": 11.4}, "guest_to_neighbours_A": {"Cu": [2.59, 2.59, 2.61, 2.64, 2.64, 2.65, 2.69, 2.69, 2.69, 2.7, 2.75, 2.75]}, "guest_Voronoi_volume_A3": 13.4, "largest_move_of_the_host_A": 0.26, "guest_Bader_charge_e": -0.15, "segregation_energy_eV": 0.24}}, {"form": "in place of Cu, 2.9 Å from the plane (the roomiest site)", "such_places_per_nm2": 4.52, "r²SCAN": {"site_without_the_guest": {"neighbours": "12 Cu at a mean 2.53 Å", "Voronoi_volume_A3": 11.5}, "guest_to_neighbours_A": {"Cu": [2.62, 2.62, 2.63, 2.63, 2.64, 2.64, 2.64, 2.64, 2.65, 2.77, 2.78, 2.78]}, "guest_Voronoi_volume_A3": 13.4, "largest_move_of_the_host_A": 0.19, "guest_Bader_charge_e": -0.15, "segregation_energy_eV": 0.27}}], "lowest_form": {"segregation_energy_eV": {"r²SCAN": -0.76, "PBEsol": -0.62, "RPBE": -0.9}, "agreement": "The methods agree on the sign. In r²SCAN, PBEsol and RPBE the interface binds the guest. They span 0.28 eV, or 31% of the largest."}, "cohesion": {"method": "The cell is parted between its two materials by 13 Å of vacuum, with a dipole correction, and relaxed. The change in the work of separation is the guest's energy on the faces less that in its lowest form at the interface (Rice and Wang's measure), so a positive one strengthens it and a negative one embrittles it. This is ideal brittle parting, with no plasticity, and it matters only as far as the guest gathers there. r²SCAN relaxed 9 of the potential's forms on the faces. The two materials stay joined at the cell's second interface.", "lab_check": "This sort missed its lab check, of the sign of a guest's effect on adhesion. With the guest in the lowest form that counted on either face, r²SCAN (in some cases r²SCAN+rVV10) had the right sign in 12 of 13 cases where it lowers a measured adhesion, and in 6 of 11 where it raises one (3 of 11 before we found values on oxides' faces unsound, and stopped counting them). With the guest kept on the wire's face those were 9 of 13 and 9 of 11. Most of the measurements are loose, and a bare face can be far more reactive than a real one.", "with_the_guest_on_the_face_of_the_wire": {"form": "added, 3.6 Å beyond the outermost plane of the face of Cu", "r²SCAN": {"guest_to_neighbours_A": {"Cu": [3.62, 4.4, 4.41, 4.41, 4.42, 4.42, 4.43]}, "largest_move_of_the_host_A": 0.01, "guest_Bader_charge_e": -0.02, "change_in_work_function_eV": -0.07, "segregation_energy_eV": -6.03}, "change_in_work_of_separation_eV_per_guest": {"r²SCAN": -5.27, "PBEsol": -5.22, "RPBE": -4.87}, "at_this_coverage": {"r²SCAN": {"J_m2": -1.27, "percent_of_the_clean_work": -61.4}}, "agreement": "The methods agree on the sign. In r²SCAN, PBEsol and RPBE it lowers the work of separation of the interface. They span 0.40 eV, or 8% of the largest."}, "with_the_guest_on_the_face_of_the_other_material": {"form": "added, 3.2 Å beyond the outermost plane of the face of TiN", "r²SCAN": {"guest_to_neighbours_A": {"N": [3.64, 3.64, 3.65], "Ti": [4.37, 4.38, 4.38, 5.25, 5.26, 5.27]}, "largest_move_of_the_host_A": 0.01, "guest_Bader_charge_e": 0.0, "change_in_work_function_eV": -0.01, "segregation_energy_eV": -6.02}, "change_in_work_of_separation_eV_per_guest": {"r²SCAN": -5.26, "PBEsol": -5.21, "RPBE": -4.89}, "at_this_coverage": {"r²SCAN": {"J_m2": -1.27, "percent_of_the_clean_work": -61.3}}, "agreement": "The methods agree on the sign. In r²SCAN, PBEsol and RPBE it lowers the work of this parting, which isn't the easiest. They span 0.37 eV, or 7% of the largest."}}, "structure": {"about": "The lowest form at the interface, relaxed in r²SCAN, in Å, from the guest outwards. The interface is normal to z.", "cell": [[7.585, 4.379, 0.0], [-7.585, 4.379, 0.0], [0.0, 0.0, 22.909]], "atoms": "Ar 0.00 0.00 0.00; Cu -1.23 0.79 -2.01; Cu 0.14 -1.60 -1.96; Cu -2.53 0.01 0.15; N 0.38 1.52 2.03; N 0.38 -1.52 2.03; Cu 1.51 0.78 -1.96; Cu -1.24 2.29 0.25; Cu -1.24 -2.32 0.23; Cu 1.33 -2.27 0.32; Cu 1.38 2.26 0.35; Cu 2.72 0.01 0.14; N -2.15 0.00 2.03; Ti 1.20 0.00 3.01; Cu -2.40 -1.48 -1.84; Cu 0.14 2.88 -1.81; N 2.87 0.00 2.04; Cu 2.64 -1.47 -1.83; Ti -1.30 -1.47 3.00; Ti -1.30 1.47 3.00; N -2.18 -2.91 1.94; N -2.17 2.91 1.95; Cu -1.09 -0.75 -3.93; Cu -3.68 0.73 -1.84; Cu 0.18 1.46 -3.92; Cu -2.43 2.92 -1.79; Cu 1.44 -0.74 -3.92; Cu -1.13 -3.69 -1.83; Cu -3.71 -2.18 0.27; Cu -3.75 2.19 0.24; N -0.49 0.00 4.34; Ti 1.21 -2.92 3.05; Ti 1.21 2.93 3.05; Cu 3.97 0.73 -1.81; Cu -2.40 1.48 -3.95; Ti -3.84 0.00 2.99; Cu 0.18 -2.98 -3.93; Cu -4.94 0.00 0.34; Cu 2.75 1.48 -3.92; Ti 3.73 -1.47 3.00; Ti 3.73 1.47 3.01; N 2.04 -1.46 4.35; N 2.04 1.46 4.35; Cu 5.16 -0.02 0.33; N -0.50 -2.92 4.35; N -0.50 2.93 4.35; N -4.70 1.46 1.95; N -4.70 -1.46 1.96; Cu -3.62 -0.73 -3.88; Cu -2.34 -2.94 -3.89; Cu -1.09 3.62 -3.88; Cu -4.92 -1.45 -1.75; N -3.02 -1.46 4.33; N -3.02 1.46 4.33; Cu 3.96 -0.73 -3.88; Ti 0.34 -1.46 5.57; Ti 0.34 1.46 5.57; Cu 0.21 0.00 -5.96; Ti -2.19 0.00 5.56; Ti 2.87 0.00 5.56; N 4.56 0.00 4.33; Cu -2.32 -0.01 -5.96; Cu -4.90 1.46 -3.89; Cu -1.05 2.18 -5.95; Cu -1.05 -2.20 -5.96; Cu -6.16 0.71 -1.79; Cu 1.48 2.19 -5.94; Cu 1.48 -2.20 -5.95; Cu 2.74 0.00 -5.95; Ti -2.19 -2.92 5.56; Ti -2.19 2.92 5.56; N 1.18 0.00 6.79; Ti 6.26 0.00 2.99; N -5.53 0.00 4.35; N -1.35 -1.46 6.78; N -1.35 1.46 6.78; Cu -3.56 -2.19 -5.95; Cu -6.13 -0.75 -3.86; Cu -3.60 2.19 -5.96; Ti -4.71 1.46 5.57; Ti -4.71 -1.46 5.57; Cu -7.46 -0.02 0.16; N 1.18 -2.92 6.79; N 1.18 2.92 6.79; N -7.22 0.00 2.07; Cu -4.84 -0.01 -5.94; N -3.87 0.00 6.79; N 3.71 -1.46 6.79; N 3.71 1.46 6.79; Cu 5.28 -0.01 -5.94; Cu -1.01 0.73 -8.00; Ti -0.51 0.00 8.10; Cu 0.25 -1.47 -7.99; Cu 1.51 0.73 -8.00; Cu -2.28 -1.47 -8.00; Ti 2.01 -1.46 8.10; Ti 2.01 1.47 8.10; Cu 0.25 2.91 -8.00; Cu 2.77 -1.47 -8.00; Ti -0.52 -2.91 8.10; Ti -0.52 2.92 8.10; Ti -3.05 -1.46 8.10; Ti -3.05 1.47 8.10; Cu -3.55 0.73 -8.00; Cu -2.28 2.92 -7.98; Cu -1.01 -3.66 -8.00; Cu 4.05 0.73 -7.99; Ti -7.24 0.00 5.58; N 6.24 0.00 6.78; Ti 4.55 0.00 8.10; N 0.33 1.46 9.18; N 0.33 -1.46 9.19; N -2.20 0.00 9.05; Cu -4.80 -1.46 -7.98; Cu -7.37 -0.03 -5.95; N 2.86 0.00 9.05; Ti -5.56 0.00 8.10; N -2.20 -2.92 9.18; N -2.20 2.92 9.19; Cu -6.07 0.72 -7.99; Cu -0.97 -0.74 -10.03; Cu 1.54 -0.73 -10.04; Cu 0.29 1.46 -10.08; Cu -2.23 1.47 -10.04; N -4.73 1.46 9.18; N -4.73 -1.46 9.19; Cu 0.30 -2.91 -10.04; Cu 2.83 1.47 -10.03; Cu -3.52 -0.73 -10.04; Cu -0.99 3.65 -10.04; Cu -2.24 -2.92 -10.08; Cu 0.30 0.00 10.79; Cu 4.09 -0.74 -10.03; Cu -0.92 2.21 10.79; Cu -0.92 -2.21 10.79; Cu 1.60 2.17 10.79; Cu 1.61 -2.17 10.79; Cu -2.20 0.00 10.94; Cu -4.77 1.46 -10.08; Cu 2.86 0.00 10.94; Cu -3.45 -2.17 10.79; Cu -3.45 2.17 10.79; N -7.26 0.00 9.05; Cu -6.02 -0.74 -10.03; Cu -4.75 0.00 10.79; Cu 5.36 0.00 10.79; Cu -7.26 0.00 10.94"}, "run_times": ["relaxations with the learned potential PET-MAD, which propose the guest's sites, 3 runs (108 to 147 atoms): 138 to 411 s each on 16 vCPUs (AMD EPYC).", "r²SCAN relaxation, 12 runs (108 to 148 atoms): 95 to 1,378 s each on 8 vCPUs (AMD EPYC, Intel Xeon).", "r²SCAN single point, with a search for lower electronic states, in the DFT code (108 atoms): 36 s on one H200.", "r²SCAN single point, with a search for lower electronic states, in the DFT code, 5 runs (108 to 147 atoms): 737 to 1,392 s each on 16 vCPUs (AMD EPYC, Intel Xeon).", "PBEsol stresses of the perfect crystal, for its lattice, in the DFT code (1 atoms): 4 s on 16 vCPUs (AMD EPYC).", "PBEsol single point, with a search for lower electronic states, in the DFT code, 2 runs (108 to 147 atoms): 441 to 604 s each on 16 vCPUs (AMD EPYC, AMD EPYC 9755).", "PBEsol single point, with a search for lower electronic states, in the DFT code, 2 runs (108 to 147 atoms): 22 to 31 s each on one H200.", "RPBE stresses of the perfect crystal, for its lattice, in the DFT code (1 atoms): 5 s on 16 vCPUs (AMD EPYC).", "RPBE single point, with a search for lower electronic states, in the DFT code, 2 runs (108 to 147 atoms): 443 to 813 s each on 16 vCPUs (Intel Xeon).", "RPBE single point, with a search for lower electronic states, in the DFT code, 4 runs (108 to 148 atoms): 30 to 48 s each on one H100.", "r²SCAN single point, with a search for lower electronic states, in the DFT code, 6 runs (147 to 148 atoms): 46 to 80 s each on one H100.", "RPBE single point, with a search for lower electronic states, in the DFT code, 2 runs (147 atoms): 29 to 37 s each on one H200.", "r²SCAN relaxation, 3 runs (147 to 148 atoms): 16 to 34 s each on one H100.", "r²SCAN relaxation, 8 runs (147 to 148 atoms): 439 to 1,929 s each on 16 vCPUs (AMD EPYC, Intel Xeon).", "PBEsol single point, with a search for lower electronic states, in the DFT code, 4 runs (147 to 148 atoms): 39 to 47 s each on one H100."]}